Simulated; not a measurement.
{"formula": "BaMg5Bi4", "space_group": "P-3m1", "property": "point defect", "of": {"defect": "Bi vacancy", "site": ["Bi", "2d", "1/3", "2/3", 0.3962]}, "method": {"name": "HSE06 supercell at one k-point, with the atoms held where r²SCAN+rVV10 left them after a search in PBEsol, and corrected for its size", "program": "VASP 6.6.1, with our DFT code for the band gap and the permittivities, and pydefect 0.10.1 for the correction", "known_error": "Seven anion vacancies' levels were 0.5 eV from measured ones on average."}, "notes": ["Charges from +3 to −3 were calculated, in a supercell of 60 atoms whose images lie 9.5 Å apart. There, at one mean-value k-point, away from Γ, VASP relaxed 22 defect structures with PBEsol, and then, with r²SCAN+rVV10, the best at each charge that the defect held. A relaxation stops, often at its first step in the second functional, once it is predicted to gain under 4 meV more in the first or 8 meV in the second, and that gain is counted. One that runs out of steps may have up to 50 meV left. The size correction (after Kumagai and Oba) uses a static permittivity of 23 to 24 by axis. Of two sites it is on the one that is lowest at a charge of +3, by 0.35 eV in PBEsol. Its other charges were started only there, and on another site its levels may differ.", "The remaining notes are on the crystal's structure and ground state.", "Without spin–orbit coupling, the gap in r²SCAN+rVV10 of a compound of Pb, Bi or Po can be far wider than the real one, as it is in PbTe and Bi₂Te₃.", "With spin–orbit coupling a gap in r²SCAN+rVV10 is usually too narrow, so it needn't be nearer the real one than the gap without."], "caution": "Some of these results are doubtful; see the notes after them.", "values": {"host_band_gap_eV": 0.59, "stable_charges": [1, 0, -1], "transition_levels": [{"charges": "+1/0", "above_valence_band_eV": 0.55, "below_conduction_band_eV": 0.04}, {"charges": "0/-1", "above_valence_band_eV": 0.59, "below_conduction_band_eV": 0.0}]}, "structure": {"cell": {"a": 4.756, "c": 15.643}, "sites": [["Ba", "1a", 0, 0, 0], ["Mg", "1b", 0, 0, 0.5], ["Mg", "2d", "1/3", "2/3", 0.2048], ["Mg", "2d", "1/3", "2/3", 0.67], ["Bi", "2d", "1/3", "2/3", 0.3962], ["Bi", "2d", "1/3", "2/3", 0.8581]], "relaxed_in": "r²SCAN+rVV10", "starting_structure": "a calculated one, made by putting other elements into a structure from the Materials Project or the Crystallography Open Database and relaxing it with the learned potential PET-OMat"}, "ground_state": {"method": "r²SCAN+rVV10", "program": "our DFT code", "energy_above_hull_meV_per_atom": 7, "magnetic_order": "none"}, "notes_on_the_results": {"notes": ["VASP then ran HSE06 on six of the defect's structures and on the perfect cell, with the atoms held. Those are the states that were stable in r²SCAN or might become so, and the hybrid hasn't tested any other charge. The valence-band top is the perfect cell's highest level, moved by r²SCAN's step from its k-point to the true top, and the gap of 0.6 eV is HSE06's by our DFT code. Spin–orbit coupling is left out, and may narrow that gap by up to about 1 eV.", "As the Fermi level rises through the gap, the defect's charge goes from +1 to 0, then −1. (+1/0) lies 0.55 eV above the valence-band top and 0.04 eV below the conduction-band bottom. (0/−1) lies 0.59 eV above the valence-band top and 0.00 eV below the conduction-band bottom.", "Counting from the valence-band top, the study from r²SCAN+rVV10's energies, in the same gap, has (+1/0) at 0.52 eV.", "At a charge of +1, its 7 nearest Mg (at first 2.93 to 3.19 Å away) move by up to 0.3 Å outwards and 0.3 Å inwards. At a charge of 0, with one unpaired electron and 40% of the atoms' spin on three Mg and two Bi, its 7 nearest Mg (at first 2.93 to 3.19 Å away) move by up to 0.3 Å outwards and 0.6 Å inwards. At a charge of −1, its 7 nearest Mg (at first 2.93 to 3.19 Å away) move by up to 0.3 Å outwards and 0.9 Å inwards.", "Not every starting structure settled in the search for a distortion that traps an electron at a charge of +3, so a lower state at a charge of +2 may have been missed.", "The charge 0 is stable by only 0.02 eV, which is within this method's error, so it may not be stable at all. The level (0/−1) lies so near the conduction-band bottom that the charge −1 may not be stable."]}, "run_times": {"this_property": ["Our DFT code, r²SCAN single point, 2 runs (10 atoms): 6 s (36 k-points) and 8 s (144 k-points) on 4 vCPUs (AMD EPYC).", "Our DFT code, r²SCAN single point with band energies (10 atoms, 98 k-points, bands at 76 k-points): 11 s on 16 vCPUs (AMD EPYC).", "Our DFT code, r²SCAN single point with band energies, 3 runs (10 atoms, 98 k-points): from 8 s (bands at 5 k-points) to 12 s (bands at 26 k-points) on 4 vCPUs (AMD EPYC), summing to 31 s.", "Our DFT code, HSE06 single point with band energies (10 atoms, 72 k-points, bands at 1 k-point): 69 s on 16 vCPUs (AMD EPYC).", "Our DFT code, r²SCAN single point with band energies (10 atoms, 72 k-points, bands at 4 k-points): 5 s on 4 vCPUs (AMD EPYC).", "Our DFT code, r²SCAN DFPT Γ-point phonons, permittivity and Born charges with their ground state (10 atoms, 144 k-points, 1,125-point k-mesh for the density and further k-points of its own for the field's response): 2.6 min on 16 vCPUs (AMD EPYC).", "pydefect, finite-size charge corrections, 32 runs: 2 to 3 s each on 4 vCPUs, summing to 68 s.", "Its runs, timed or not, include those on the perfect crystal, and the semilocal search for the defect's structures."]}}